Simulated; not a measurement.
{"formula": "Sr2AlSn3", "space_group": "Cm", "property": "optical response and colour of a metal", "method": {"name": "r²SCAN", "program": "dft", "known_error": "In our tests on 21 metals, its reflectance near 633 nm missed the measured one by 4 percentage points in the median, but by 19 to 28 in copper, TiN and AuAl₂, and in an earlier test by 38 in VN."}, "notes": ["The spectrum is that of independent particles, without local fields or spin–orbit coupling. The free electrons' damping isn't calculated, but taken as 0.1 eV. The transitions between bands are smeared by 0.1 eV, and their lifetimes, which would smooth peaks and dips, are left out.", "A reflectance is a flat surface's at normal incidence, and the colour is that of its mirror reflection in daylight. They and ε are means over polarisations. The film is free-standing and has that mean ε, and the sunlight is AM1.5G. The sphere is far smaller than the wavelength, and a value for a range is a mean over photon energy. The dip is the lowest clear local minimum from 390 to 750 nm, and its place is only rough.", "The lowest plasmon is taken as the first energy at which ε₁ rises through zero with an ε₂ under 2, or under 5 if that zero is sharp. The strongest peak of energy loss can lie far higher. Over 8 eV ε₁ often grazes zero, so the plasmon can be many eV wide, and another zero could have counted. Its energy hasn't been tested against measurement."], "caution": "The crystal's structure or ground state is in some doubt; see the notes after the results.", "structure": {"cell": {"a": 12.228, "b": 4.647, "c": 7.895, "beta": 127.83}, "sites": [["Sr", "2a", 0, 0, 0], ["Sr", "2a", 0.1261, 0, 0.6387], ["Al", "2a", 0.4036, 0, 0.2351], ["Sn", "2a", 0.3974, 0, 0.5977], ["Sn", "2a", 0.6987, 0, 0.4009], ["Sn", "2a", 0.7437, 0, 0.0532]], "relaxed_in": "r²SCAN", "starting_structure": "a calculated one from the Alexandria database"}, "values": {"unscreened_plasma_energy_of_free_electrons_eV": 3.23, "least_unscreened_plasma_energy_over_polarisations_eV": 2.78, "polarisation_of_plasmon_and_onset": "in the direction in which the crystal conducts best", "lowest_plasmon_eV": 12.19, "interband_onset_eV": null, "reflectance_percent": {"450 nm": 57, "550 nm": 53, "633 nm": 52, "650 nm": 52}, "permittivity_at_633_nm": {"ε1": 0.65, "ε2": 20}, "dip_in_reflectance": {"wavelength_nm": 610, "reflectance_percent": 52}, "interband_ε2": {"0.5 eV": 45, "0.75 eV": 43, "1 eV": 25, "1.25 eV": 30, "1.5 eV": 27, "2 eV": 20, "3 eV": 16, "5 eV": 4.6}, "colour_CIELAB": {"L*": 78, "a*": 0, "b*": -4, "C*": 4}, "sunlight_absorbed_by_an_opaque_piece_percent": 43, "daylight_through_a_10_nm_film_percent": 22, "width_of_hyperbolic_range_eV": 0.0, "absorption_of_a_small_sphere_in_water_um2_per_um3": {"400 to 700 nm": 13, "700 to 1350 nm": 5.5}, "mean_interband_ε2_from_800_to_2500_nm": 34}, "ground_state": {"method": "r²SCAN", "program": "dft", "energy_above_hull_meV_per_atom": 93, "magnetic_order": "none"}, "notes_on_the_results": {"notes": ["The free electrons' plasma energy is 3.23 eV (3.9 at 10° from c, 2.9 along b and 2.8 at 48° from a). The plasmon is given for light polarised in the direction in which the crystal conducts best. That polarisation's ε₁ first rises through zero at 1.07 eV, but with an ε₂ of 21 that is too damped to count as a plasmon. The lowest zero that is sharp, or has little loss, is the plasmon at 12.19 eV.", "Up to 8 eV, the mean ε₂ of the transitions between bands has a local peak of 47 at 0.6 eV. For light polarised in the direction in which the crystal conducts best, the ε₂ of the transitions between bands is already over 1 at 0.3 eV, the lowest energy that is looked at, so no onset is given. A clear window, in which it stays under 1 just above the plasmon, is looked for only where the plasmon lies under 5 eV.", "At 633 nm, by axis, ε is −7.0 + 30i nearly perpendicular to the bc plane, 3.7 + 15i at 5° from c and 5.2 + 16i along b. Depending on the polarisation, the reflectance runs from 46 to 64%, a contrast of 18 points.", "The absorption of a small sphere of it in water has no strong, clear peak between 0.5 and 5 eV, but rises to 115 μm² per μm³ by 5 eV. The sphere's plasmon needs ε₁ near −3.5 and a small ε₂.", "From 1.27 eV to 2.82 eV, ε₁ is negative for one polarisation and positive for another, and that is the widest of several such stretches. But to count as hyperbolic it has to be larger in size than ε₂ in both, and no such range is 0.05 eV wide. Within that stretch it comes nearest at 2.38 eV, where ε is −9.0 + 24i nearly perpendicular to the bc plane and 7.1 + 19i along b.", "The remaining notes are on the crystal's structure and ground state.", "Started from a learned potential's guess instead, DFT relaxes the crystal into another form, with space group Cm and 30.40 Å³ per atom, which is 27 meV per atom lower, and which the energy above the hull doesn't count."]}, "run_times": {"this_property": ["r²SCAN single point with independent-particle optics (6 atoms, 360 k-points, 92 bands, k·p interpolation between the k-points): 2.1 min on 4 vCPUs (AMD EPYC)."]}}